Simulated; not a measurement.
{"series": "Crystals of M(C17H29)2(thf) (C17H29 is CC(C)(C)c1cc(C(C)(C)C)[c-](C(C)(C)C)c1; thf is C1CCOC1)", "what_changes": "the metal M, or the crystal's form", "about": "These values are gathered from the members' own records, and the series may have further members that aren't given here. A pair of members is compared in the methods that have both. The methods disagree on it if two put it in opposite orders, each by more than any stated margin, and it's otherwise too close to tell if one is within that margin. Signs are counted likewise. A percentage is null where the mean size is within the margin. Agreement between methods doesn't show that they're right.", "quantities": [{"quantity": "the static energy of sublimation, in kJ/mol", "methods_and_checks": ["Plane-wave PAW DFT in VASP 6.6.1, at 520 eV, without spin–orbit coupling. rev-vdW-DF2 relaxed the crystal, with its cell and in its starting symmetry unless a mode at Γ proved clearly unstable, and the free molecule. r²SCAN-D4, r²SCAN+rVV10 and, in all but the dearest crystals, PBE0-D4 are single points on those structures. The compound is taken to stay this crystal and to evaporate whole: melting, other crystal forms, the loss of a ligand and decomposition weren't calculated, so a value doesn't show that it can be sublimed. In a check against measurements, rev-vdW-DF2 met our marks for enthalpies and temperatures, but missed our mark for changes between like compounds. They're mostly halides, carbonyls, cyclopentadienyls and β-diketonates, with no amide or alkoxide. Some vibrations, single points and gases' shapes were redone after its first scores. On 69 measured crystals the enthalpy's mean error was 13% in rev-vdW-DF2, 13% in r²SCAN-D4, 19% in r²SCAN+rVV10 and 11% in PBE0-D4, with biases of +8%, +3%, +17% and +3%. Part of that is the measurements', as two of one compound differ by 13% on average, in the 39 that have several. In rev-vdW-DF2 the change between 92 like pairs was off by 14 kJ/mol (81% of its mean size), with the right sign in 40 of the 53 changes of 10 kJ/mol or more. On 29, the kelvins at which a measured pressure is reached were off by 8%, 12%, 8% and 12%, in that order of methods, and the pressures by a mean 1.0, 1.6, 1.0 and 1.7 powers of ten. For the 16 metal-organics, hypothetical packings included, log10 of the calculated pressure over the measured one averaged +1.2, +1.9, +0.1 and +2.4, and 9 M(acac)3's entropies of sublimation were 12 to 20% too high, which r²SCAN+rVV10's high enthalpies offset. Hypothetical packings were off by 24% in 25 enthalpies and 15% in 6 temperatures, in rev-vdW-DF2. The worst temperature, ZrBr4's, was off by -44%."], "members": [{"member": "Sr(C17H29)2(thf) in P2_1/c, hypothetical, packed as its analogue in COD 7014040", "rev-vdW-DF2": 171.3, "r²SCAN-D4": 145.5, "r²SCAN+rVV10": 175.0, "PBE0-D4": 137.4}, {"member": "Ba(C17H29)2(thf) in P2_1/c, COD 7014040", "rev-vdW-DF2": 178.8, "r²SCAN-D4": 152.7, "r²SCAN+rVV10": 182.5, "PBE0-D4": 144.6}], "agreement": {"margin": 2.0, "all methods": {"on_each_member's_sign": {"agree": 2, "disagree": 0}, "on_each_pair's_order": {"agree": 1, "disagree": 0}}, "r²SCAN-D4 against rev-vdW-DF2": {"on_each_member's_sign": {"agree": 2, "disagree": 0}, "on_each_pair's_order": {"agree": 1, "disagree": 0}, "mean_difference": -26.0, "mean_absolute_difference_as_percent_of_the_mean_size": 14.8, "mean_absolute_difference_in_changes_between_members_as_percent_of_their_mean_size": 4.0}, "r²SCAN+rVV10 against rev-vdW-DF2": {"on_each_member's_sign": {"agree": 2, "disagree": 0}, "on_each_pair's_order": {"agree": 1, "disagree": 0}, "mean_difference": 3.7, "mean_absolute_difference_as_percent_of_the_mean_size": 2.1, "mean_absolute_difference_in_changes_between_members_as_percent_of_their_mean_size": 0.0}, "PBE0-D4 against rev-vdW-DF2": {"on_each_member's_sign": {"agree": 2, "disagree": 0}, "on_each_pair's_order": {"agree": 1, "disagree": 0}, "mean_difference": -34.1, "mean_absolute_difference_as_percent_of_the_mean_size": 19.5, "mean_absolute_difference_in_changes_between_members_as_percent_of_their_mean_size": 4.0}}}]}